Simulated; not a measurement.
{"formula": "Ag2TiSiO5", "space_group": "P4/nmm", "property": "lattice thermal conductivity", "of": {"temperature_K": 600}, "method": {"name": "the phonons' Boltzmann equation with three-phonon, four-phonon and isotope scattering, and wave-like tunnelling between branches, on forces from r²SCAN", "program": "The DFT code, phono3py 4.13 and FourPhonon 1.3, with our own scripts for the force constants", "known_error": "In our tests near 300 K, some in PBEsol, crystals that were too anharmonic for this method or had imaginary modes came out at 0.3 to 4 times the measured value."}, "notes": ["The crystal is taken as perfectly ordered, and any mixing of its elements on one kind of site, as in a solid solution, would usually lower the conductivity, and greatly if their masses differ widely.", "Wavevectors q are in the reciprocal axes of the conventional cell.", "The remaining notes are on the crystal's structure and ground state.", "r²SCAN puts Cu's and Ag's filled d levels too high, so such a compound's gap is typically 0.8 to 1.5 eV too narrow, and can close."], "caution": "Some of these results are doubtful; see the notes after them.", "values": {"conductivity_W_per_m_K": null}, "structure": {"origin_choice": 2, "cell": {"a": 6.473, "c": 5.462}, "sites": [["Ag", "4d", 0, 0, 0], ["Ti", "2c", 0.25, 0.25, 0.437], ["Si", "2b", 0.75, 0.25, 0.5], ["O", "2c", 0.25, 0.25, 0.7475], ["O", "8i", 0.25, 0.5427, 0.3303]], "relaxed_in": "r²SCAN", "starting_structure": "a calculated one from the Alexandria database"}, "ground_state": {"method": "r²SCAN", "program": "dft", "energy_above_hull_meV_per_atom": 37, "magnetic_order": "none"}, "notes_on_the_results": {"notes": ["The conductivity isn't settled, since at 600 K the calculated widths of its phonons are on average 44.0% of their frequencies, counting none as over 100%, and we trust this perturbation theory only up to 8%. Without four-phonon scattering, whose calculated rates are unsure once they are so high, the mean width would be 23.8%. The fitted force constants give no imaginary phonon.", "The solution itself came to 1.12 W/(m K), as a mean over directions. That and the figures below may be far off, and count as no values. In our tests, crystals that were too anharmonic mostly came out at 0.4 to 0.9 times their measured conductivities, but CuI at 4 times. The force constants were fitted to the forces in 66 randomly displaced supercells, with Born charges found by perturbation theory with r²SCAN.", "By direction, the solution came to 1.33 W/(m K) in the plane of a and b, and 0.69 along c.", "The heat capacity is 2.97 MJ/(m³ K). In displacements as large as classical thermal motion's, the cubic forces are 23% of the harmonic ones. The strongest bonds set that figure, which says little of a loosely held atom. Over all the modes, most of which carry little heat, the phonons' widths are on average 44.0% of their frequencies, and would be 23.8% without four-phonon scattering. Four-phonon collisions make 35% of the scattering of those that carry the heat.", "Half of the heat is carried by phonons below 330 cm⁻¹, and nine tenths below 596, in a spectrum that reaches 1007 and whose widest gap runs from 628 to 821. Half is carried by free paths of over 0.36 nm, in modes that hold 9.6% of the heat capacity. Half is carried by phonons that are faster than 2.7 km/s, and half by those that live longer than 0.14 ps. These medians follow whichever modes still carry the heat, so more scattering can raise them.", "By frequency, 61% of the heat is carried below 400 cm⁻¹, and from there, in steps of 100 cm⁻¹, the shares are 22, 8, 2, 0, 2 and 6%. By branch, counted from the lowest at each wavevector, the first 6 carry 0, 0, 1, 0, 1 and 0%, and the other 48 together 97%.", "These are the 8 modes with the largest shares of the heat on this mesh of 441 wavevectors, each with its number of equivalent wavevectors, its frequency, speed and lifetime, and their joint share: branch 28 at q = (3/7, 1/7, 4/9), ×16, 310 cm⁻¹, 4.9 km/s, 0.19 ps, 0.9%; branch 28 at q = (3/7, 2/7, 4/9), ×16, 305 cm⁻¹, 4.8 km/s, 0.18 ps, 0.9%; branch 36 at q = (1/7, 0, 1/9), ×8, 430 cm⁻¹, 8.8 km/s, 0.11 ps, 0.9%; branch 29 at q = (3/7, 0, 4/9), ×8, 314 cm⁻¹, 5.1 km/s, 0.31 ps, 0.8%; branch 28 at q = (3/7, 1/7, 1/3), ×16, 312 cm⁻¹, 4.7 km/s, 0.18 ps, 0.8%; branch 29 at q = (3/7, 0, 1/3), ×8, 316 cm⁻¹, 5.2 km/s, 0.30 ps, 0.8%; branch 29 at q = (3/7, 0, 1/9), ×8, 323 cm⁻¹, 5.4 km/s, 0.25 ps, 0.8%; branch 29 at q = (3/7, 0, 2/9), ×8, 320 cm⁻¹, 5.3 km/s, 0.26 ps, 0.8%. The modes nearest Γ also stand for the longer waves that the mesh misses, so their shares, and those of the lowest frequencies, depend on the mesh. The four-phonon rates are sampled at random, so the lifetime and share of a mode that is scattered mostly that way can be far off.", "It would be 22% higher without four-phonon scattering, the same with one isotope of each element, and the same by relaxation times, which treat every collision as resisting the flow. Tunnelling between modes gives 70% of it, or 0.78 W/(m K), which is left out of the shares of the heat above. In grains of 100 nm, whose walls scatter every phonon, it is 1.12 W/(m K), or 100% as much. That includes 0.78 W/(m K) of tunnelling, which was calculated again with the walls' scattering added to the modes' widths. Of the heat in those grains, tunnelling aside, half is carried below 330 cm⁻¹ and nine tenths below 596, and the lowest three branches carry 1%. With tunnelling, the conductivity within such a grain is 1.33 W/(m K) along a, 1.33 along b and 0.69 along c. Tunnelling isn't calculated again for the mean values without four-phonon scattering and with one isotope of each element, but is held at 0.78 W/(m K).", "By the fitted force constants, the lowest optical mode at Γ is 8 cm⁻¹, with 100% of its kinetic energy on Ag; and the lowest mode of the waves that double the cell, at Z, is 3 cm⁻¹, with 100% of its kinetic energy on Ag. Under 40 cm⁻¹ the fit can be off by tens of cm⁻¹, and can hide a weak instability. A mode can be low because its atoms are heavy, so these shares needn't show which atom is held most loosely.", "At 600 K its phonons are strongly damped. Heat then also shifts their frequencies, which is left out, and can change the value by a third or more.", "In its harmonic spectrum, by frozen waves, a mode at Γ or on the zone's boundary is too soft, beside the calculation's noise, to be sure of its frequency or that it's real."]}, "run_times": {"this_property": ["Drawing of randomly displaced supercells: 2 s on 4 vCPUs (Intel Xeon).", "r²SCAN single point, 70 runs: from 5 s (54 atoms, 2×2×2 k-mesh) to 62 s (90 atoms, 18 k-points) on 16 vCPUs, summing to 24 min.", "r²SCAN DFPT permittivity and Born charges with their ground state (18 atoms, 72 k-points, further k-points of its own for the field's response): 21 s on 16 vCPUs (AMD EPYC).", "phono3py and FourPhonon, phonon Boltzmann transport with three-phonon scattering and randomly sampled four-phonon processes, after a fit of force constants to given forces (18 atoms, 441 three-phonon q-points): 1.7 min on 16 vCPUs (AMD EPYC).", "Together these used 6.9 vCPU-hours."]}}